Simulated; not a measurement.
{"reaction": "Ca(nacnac)2 → Ca(nacnac) + nacnac", "what": "Loss of nacnac from bis(N,N'-dimethyl-2,4-pentanediiminato)calcium as a radical, in the gas", "ligands": {"nacnac": "N,N'-dimethyl-2,4-pentanediiminato"}, "about": "Each species is calculated as one uncharged molecule in vacuum, in its lowest form found, whatever its form in a real solid, liquid or vapour. Molecules are chosen to fill series, and some have never been made.", "series": ["Loss of nacnac from M(nacnac)2 as a radical, in the gas", "Loss of X from CaX2 as a radical, in the gas"], "method": {"program": "The DFT code, in Gaussian basis sets, with all electrons and scalar relativity (X2C).", "structures": "Shapes, conformers and spins were searched with the learned potential OrbMol-v2. The lowest few of each spin were then relaxed in PBE0-D3(BJ), which also gave the harmonic vibrations. That used x2c-TZVPPall on C and H, and the energies' basis on other atoms.", "energies": "Single points on those structures, each with a search for lower electronic states, in x2c-TZVPPall (quadruple zeta from K on) with added diffuse functions, and with no counterpoise correction. Open shells are unrestricted, and so is a singlet where that lowers it. Each species has the spin that is lowest in ωB97M-V, which is the main method. ωB97M(2) is a double hybrid.", "thermal_terms": "An ideal gas at 1 bar, of rigid rotors with PBE0-D3(BJ)'s unscaled harmonic vibrations. The entropy of modes under about 100 cm⁻¹ is damped by Grimme's formula. Only one conformer counts, so entropies and free energies of floppy molecules are rough. All the methods share these terms, and the spin–orbit shift.", "charges_and_bond_orders": "Intrinsic charges and spin populations come from the DFT code's own form of intrinsic atomic orbitals, and bond orders are Wiberg–Mayer indices in similar orbitals.", "spin_orbit_coupling": "Only degenerate radicals' first-order lowering is counted, from their PBE0 orbitals, or for a free atom from the DFT code's built-in PBE atom."}, "check_against_measurements": "This reaction counts as unchecked, as the check had too few cases like it. On 36 measured main-group bond enthalpies (nearly all to H, halogens or alkyls, and none of them to Ga or In), ωB97M-V is off by a mean of 10 kJ/mol (3.1%), and passes the marks that were set beforehand.", "check_of_the_search": "Of 139 random reactions that were searched again, with 2.5 times the effort and other random starts, 0 of 263 species and 2 of 32 saddles came out over 4 kJ/mol lower. The largest fall in a barrier was 41 kJ/mol (13%). The reaction enthalpies moved by a mean of 0.1 kJ/mol (0.04%). That leaves out 1 whose repeat hadn't ended.", "products_less_reactants": {"enthalpy_at_298_K_kJ_per_mol": {"ωB97M-V": 429.3, "PBE0-D3(BJ)": 410.1, "r²SCAN-D4": 406.2, "ωB97M(2)": 418.8}, "agreement": "The 4 values agree on its sign. They span 23 kJ/mol, or 5% of ωB97M-V's.", "its_parts_kJ_per_mol": {"ωB97M-V electronic energy": 438.1, "spin–orbit shift": 0.0, "PBE0-D3(BJ) zero-point energy": -8.2, "heating to 298 K": -0.6}, "PBE0-D3(BJ)_entropy_at_298_K_J_per_mol_K": 206, "ωB97M-V_Gibbs_energy_at_1_bar_kJ_per_mol": {"298 K": 368, "500 K": 324, "700 K": 280}, "D3(BJ)_dispersion's_part_of_PBE0's_value_kJ_per_mol": 19.5}, "the_broken_bond_in_PBE0-D3(BJ)": {"ligand": "nacnac", "binds": "by 2 of its 2 possible donor atoms", "distances_Å": {"Ca–N": [2.319, 2.32]}, "sum_of_those_bonds'_orders": 0.36, "ligand's_intrinsic_charge_e": -0.89, "ligand's_Bader_charge_e": -0.79, "electronic_energy_to_part_the_unrelaxed_fragments_kJ_per_mol": 461, "their_relaxation_afterwards_kJ_per_mol": {"the rest": -2, "the ligand": -41}}, "ceilings_on_the_rate": {"method": "A rough ceiling, as no path was searched: the equilibrium constant, times the rate at which the two products would rejoin if every collision of hard spheres 5 Å across did so, and at most kT/h. A barrier to rejoining, a change of spin or the need to line up makes the real rate lower, perhaps by powers of ten. It's the forward rate alone, in the high-pressure limit, so a small molecule at a reactor's pressure can be far slower, and a surface far faster. The rates aren't checked against measurements, and an error of 10 kJ/mol changes one 8-fold at 300 °C. The methods share their entropies, whose error can be tenfold too, and isn't in the spread.", "200 °C": {"log10_of_the_rate_per_s": {"ωB97M-V": -26.7, "PBE0-D3(BJ)": -24.6, "r²SCAN-D4": -24.2, "ωB97M(2)": -25.6}, "spread_across_methods_in_powers_of_ten": 2.6, "in_ωB97M-V": {"set_by": "the products' parting", "ΔH_kJ_per_mol": 427, "log10_of_the_prefactor_of_exp(−ΔH/RT)_per_s": 20.4}}, "300 °C": {"log10_of_the_rate_per_s": {"ωB97M-V": -18.4, "PBE0-D3(BJ)": -16.7, "r²SCAN-D4": -16.3, "ωB97M(2)": -17.5}, "spread_across_methods_in_powers_of_ten": 2.1, "in_ωB97M-V": {"set_by": "the products' parting", "ΔH_kJ_per_mol": 426, "log10_of_the_prefactor_of_exp(−ΔH/RT)_per_s": 20.4}}, "400 °C": {"log10_of_the_rate_per_s": {"ωB97M-V": -12.6, "PBE0-D3(BJ)": -11.1, "r²SCAN-D4": -10.8, "ωB97M(2)": -11.8}, "spread_across_methods_in_powers_of_ten": 1.8, "in_ωB97M-V": {"set_by": "the products' parting", "ΔH_kJ_per_mol": 425, "log10_of_the_prefactor_of_exp(−ΔH/RT)_per_s": 20.4}}}, "species": [{"species": "Ca(nacnac)2", "name": "bis(N,N'-dimethyl-2,4-pentanediiminato)calcium", "formula": "C14H26CaN4", "spin": "singlet", "starts_relaxed": {"by the learned potential": 32, "by DFT, until clearly higher": 2}, "in_PBE0-D3(BJ)": {"bonds_to_the_centre": [{"ligand": "nacnac", "count": 2, "binds": "by 2 of its 2 possible donor atoms", "distances_Å": {"Ca–N": [2.319, 2.32]}, "sum_of_those_bonds'_orders": 0.36, "ligand's_intrinsic_charge_e": -0.89}], "angles_degrees": {"N–Ca–N": [82, 124, 125]}, "centre's_charge_e": {"intrinsic": 1.77, "Bader": 1.58}, "dipole_moment_D": 0.01, "highest_filled_level_eV": -4.98, "orbital_gap_eV": 4.46, "zero_point_energy_kJ_per_mol": 1010.2, "entropy_at_298_K_J_per_mol_K": 680, "strongest_harmonic_infrared_bands_[cm⁻¹,km/mol]": [[1427, 622], [1544, 1124], [1577, 483], [1617, 754], [2986, 366]], "atoms_Å": "Ca 0.000 0.000 0.000; C -3.583 3.030 -0.087; C -2.651 1.936 0.364; N -1.619 1.614 -0.391; C -1.424 2.332 -1.632; C -2.975 1.331 1.592; C -2.344 0.297 2.307; C -2.999 -0.085 3.609; N -1.253 -0.335 1.922; C -0.727 -1.380 2.772; H -3.044 3.972 -0.215; H -4.028 2.789 -1.055; H -4.386 3.189 0.630; H -2.258 2.215 -2.336; H -1.267 3.408 -1.490; H -0.532 1.952 -2.141; H -3.860 1.729 2.068; H -3.291 -1.139 3.602; H -3.884 0.516 3.801; H -2.306 0.043 4.445; H -0.434 -1.024 3.767; H 0.174 -1.807 2.317; H -1.426 -2.213 2.919; C 1.943 -3.130 -2.908; C 1.790 -1.990 -1.935; N 0.589 -1.676 -1.492; C -0.542 -2.445 -1.963; C 2.982 -1.337 -1.573; C 3.215 -0.250 -0.711; C 4.654 0.178 -0.580; N 2.285 0.394 -0.034; C 2.688 1.496 0.811; H 2.984 -3.278 -3.187; H 1.565 -4.061 -2.479; H 1.365 -2.946 -3.817; H -0.685 -2.385 -3.049; H -1.462 -2.064 -1.507; H -0.482 -3.509 -1.702; H 3.871 -1.737 -2.040; H 5.310 -0.440 -1.189; H 4.986 0.114 0.459; H 4.779 1.220 -0.886; H 3.377 1.199 1.612; H 3.167 2.314 0.258; H 1.808 1.925 1.301"}}, {"species": "Ca(nacnac)", "name": "(N,N'-dimethyl-2,4-pentanediiminato)calcium", "formula": "C7H13CaN2", "spin": "doublet", "⟨S²⟩_in_ωB97M-V": 0.75, "starts_relaxed": {"by the learned potential": 24, "by DFT, until clearly higher": 1}, "in_PBE0-D3(BJ)": {"bonds_to_the_centre": [{"ligand": "nacnac", "count": 1, "binds": "by 2 of its 2 possible donor atoms", "distances_Å": {"Ca–N": [2.273, 2.273]}, "sum_of_those_bonds'_orders": 0.38, "ligand's_intrinsic_charge_e": -0.96}], "angles_degrees": {"N–Ca–N": [82]}, "centre's_charge_e": {"intrinsic": 0.96, "Bader": 0.83}, "centre's_intrinsic_spin_population": 0.92, "dipole_moment_D": 2.32, "highest_filled_level_eV": -3.27, "orbital_gap_eV": 2.15, "zero_point_energy_kJ_per_mol": 505.6, "entropy_at_298_K_J_per_mol_K": 450, "strongest_harmonic_infrared_bands_[cm⁻¹,km/mol]": [[1421, 144], [1535, 308], [1583, 209], [1619, 371], [2986, 110]], "atoms_Å": "Ca 0.000 0.000 0.000; C 1.803 -3.856 -1.890; C 1.103 -2.530 -1.769; N 0.977 -1.968 -0.580; C 1.523 -2.659 0.569; C 0.624 -1.975 -2.965; C -0.061 -0.771 -3.186; C -0.433 -0.475 -4.613; N -0.385 0.091 -2.238; C -1.092 1.296 -2.617; H 2.829 -3.789 -1.519; H 1.832 -4.195 -2.923; H 1.300 -4.617 -1.289; H 1.065 -3.640 0.740; H 2.608 -2.804 0.508; H 1.339 -2.068 1.475; H 0.810 -2.565 -3.851; H -0.105 -1.268 -5.280; H -1.515 -0.362 -4.717; H 0.015 0.465 -4.945; H -1.287 1.904 -1.724; H -2.067 1.098 -3.076; H -0.523 1.931 -3.306"}}, {"species": "nacnac", "name": "the neutral radical of the N,N'-dimethyl-2,4-pentanediiminato ligand", "formula": "C7H13N2", "smiles": "C[N]C(C)=CC(C)=NC", "spin": "doublet", "⟨S²⟩_in_ωB97M-V": 0.799}], "run_times": ["search over shapes, conformers and spins, with the learned potential OrbMol-v2, 3 runs (22 to 45 atoms): 43 to 380 s each on 4 vCPUs (AMD EPYC, Intel Xeon).", "PBE0-D3(BJ) relaxations and vibrations, in the DFT code (45 atoms): 926 s on 16 vCPUs (AMD EPYC).", "single points in four functionals, with PBE0's charges and bond orders, in the DFT code (45 atoms): 448 s on 16 vCPUs (AMD EPYC).", "PBE0-D3(BJ) relaxations and vibrations, in the DFT code, 2 runs (22 to 23 atoms): 94 to 516 s each on 8 vCPUs (AMD EPYC).", "single points in four functionals, with PBE0's charges and bond orders, in the DFT code, 2 runs (22 to 23 atoms): 58 to 706 s each on 8 vCPUs (AMD EPYC, Intel Xeon).", "PBE0-D3(BJ) single points of the two unrelaxed fragments, in the DFT code (23 atoms): 19 s on 16 vCPUs (AMD EPYC)."]}